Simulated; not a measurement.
{"formula": "Sr2CuFeO6", "space_group": "P4/mmm", "property": "magnetic ground state among collinear orders", "method": {"name": "r²SCAN+U (U = 3 eV on Cu and 2.5 eV on Fe)", "program": "dft", "known_error": "On oxides and halides with a U in our tests, it told rightly whether a magnet has a net moment or is an antiferromagnet in 158 of 184, missed measured ordered moments by 0.3 μB on average, and gave an order to 10 of 11 that really have none. Its competing phases and elements may have used any of our builds. Put on one zero, their energies agreed within 0.13 meV per atom in nine of ten, but about one magnetic run in fifty ended in another state."}, "notes": ["The moments are spins alone, and a site's is that within a sphere whose radius is about 0.4 of its atom's shortest bond.", "A label such as O1 counts that element's sites, in the structure's order.", "Moments that are too large can reverse the polarisation's sign, as they do in iron."], "caution": "Some of these results are doubtful; see the notes after them.", "values": {"magnetic_order": "ferrimagnetic", "kind_of_order_is_decided_in_this_method": true, "net_moment_μB_per_formula_unit": 0.36, "magnetisation_T": 0.037, "site_moments_μB": {"Cu": [0.51, -0.46], "Fe": [3.26, -3.3], "O1": [0.07, -0.04], "O2": 0.11, "O3": 0.05}, "spin_polarisation_at_fermi_level_percent": -28, "list_of_orders": [{"order": "the ground state's order (spins opposed in none of the Fe–Fe pairs at 3.83 Å and all at 7.70 Å)", "energy_meV_per_magnetic_atom": -19.5}, {"order": "parallel spins (0.1 μB on Cu)", "energy_meV_per_magnetic_atom": 0}, {"order": "spins opposed in half of the Fe–Fe pairs at 3.83 Å and all at 7.70 Å (no moment on Cu)", "energy_meV_per_magnetic_atom": 62}, {"order": "spins opposed in half of the Fe–Fe pairs at 3.83 Å and none at 7.70 Å (0.2 μB on Cu)", "energy_meV_per_magnetic_atom": 86}, {"order": "spins opposed in all of the Fe–Fe pairs at 3.83 Å and all at 7.70 Å", "energy_meV_per_magnetic_atom": 169}]}, "structure": {"cell": {"a": 3.841, "c": 7.693}, "sites": [["Sr", "2g", 0, 0, 0.2427], ["Cu", "1c", 0.5, 0.5, 0], ["Fe", "1d", 0.5, 0.5, 0.5], ["O", "2e", 0, 0.5, 0.5], ["O", "2f", 0, 0.5, 0], ["O", "2h", 0.5, 0.5, 0.2563]], "relaxed_in": "r²SCAN+U (U = 3 eV on Cu and 2.5 eV on Fe)", "starting_structure": "a calculated one, made by putting other elements into a structure from the Materials Project or the Crystallography Open Database and relaxing it with the learned potential PET-OMat"}, "ground_state": {"method": "r²SCAN+U", "program": "dft", "energy_above_hull_meV_per_atom": 84}, "notes_on_the_results": {"notes": ["By their coarse meshes of k-points, the list's energies can be several meV off.", "The polarisation is averaged over about 0.1 eV, and is negative since it favours the minority spin.", "Spins are opposed in half of the Cu–Fe pairs at 3.85 Å and in none of the Cu–Cu pairs at 5.43 Å. The pairs that O bridges at over 140° are Cu–O–Cu at 3.84 Å (180°), all opposed; Fe–O–Fe at 3.84 Å (180°), all parallel; and Cu–O–Fe at 3.85 Å (180°), half opposed.", "This is the lowest state found from 15 collinear starts. The list's distances and energies, per magnetic atom, are from rougher runs with fewer k-points, on the structure relaxed from parallel spins. With the two compared states relaxed and with the full k-points, this state lies 22 meV per magnetic atom below parallel spins. The list leaves out further states, from +183 up. The atoms that count as magnetic here are half of the Cu and all of the Fe.", "The electrons with a U may settle in several states, and this is the lowest that a search found in this cell.", "The crystal comes out as a metal with its U, which suits insulators: a U favours moments, and an order of charges or orbitals that would open a gap can be missed."]}}